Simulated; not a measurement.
{"formula": "La2Mg4IrPd", "space_group": "Amm2", "property": "optical response and colour of a metal", "method": {"name": "r²SCAN", "program": "dft", "known_error": "In our tests on 21 metals, its reflectance near 633 nm missed the measured one by 4 percentage points in the median, but by 19 to 28 in copper, TiN and AuAl₂, and in an earlier test by 38 in VN."}, "notes": ["The spectrum is that of independent particles, without local fields or spin–orbit coupling. The free electrons' damping isn't calculated, but taken as 0.1 eV. The transitions between bands are smeared by 0.1 eV, and their lifetimes, which would smooth peaks and dips, are left out.", "A reflectance is a flat surface's at normal incidence, and the colour is that of its mirror reflection in daylight. They and ε are means over polarisations. The film is free-standing and has that mean ε, and the sunlight is AM1.5G. The sphere is far smaller than the wavelength, and a value for a range is a mean over photon energy.", "r²SCAN misplaces the f levels of La, so the transitions from or to them are unreliable.", "The lowest plasmon is taken as the first energy at which ε₁ rises through zero with an ε₂ under 2, or under 5 if that zero is sharp. The strongest peak of energy loss can lie far higher. Over 8 eV ε₁ often grazes zero, so the plasmon can be many eV wide, and another zero could have counted. Its energy hasn't been tested against measurement."], "structure": {"cell": {"a": 8.404, "b": 4.247, "c": 10.45}, "sites": [["La", "2a", 0, 0, 0], ["La", "2b", 0.5, 0, 0.1242], ["Mg", "4c", 0.1908, 0, 0.7204], ["Mg", "4c", 0.3012, 0, 0.4076], ["Ir", "2a", 0, 0, 0.2901], ["Pd", "2b", 0.5, 0, 0.8401]], "relaxed_in": "r²SCAN", "starting_structure": "a calculated one from the Open Quantum Materials Database"}, "values": {"unscreened_plasma_energy_of_free_electrons_eV": 3.06, "least_unscreened_plasma_energy_over_polarisations_eV": 2.17, "polarisation_of_plasmon_and_onset": "along b", "lowest_plasmon_eV": 11.6, "interband_onset_eV": null, "reflectance_percent": {"450 nm": 53, "550 nm": 56, "633 nm": 57, "650 nm": 57}, "permittivity_at_633_nm": {"ε1": -3.4, "ε2": 19}, "interband_ε2": {"0.5 eV": 63, "0.75 eV": 47, "1 eV": 28, "1.25 eV": 25, "1.5 eV": 23, "2 eV": 18, "3 eV": 12, "5 eV": 5.0}, "plasmonic_quality_−ε1/ε2_at_633_nm": 0.18, "colour_CIELAB": {"L*": 79, "a*": -1, "b*": 3, "C*": 3}, "sunlight_absorbed_by_an_opaque_piece_percent": 41, "daylight_through_a_10_nm_film_percent": 26, "width_of_hyperbolic_range_eV": 0.0, "absorption_of_a_small_sphere_in_water_um2_per_um3": {"400 to 700 nm": 19, "700 to 1350 nm": 5.8}, "mean_interband_ε2_from_800_to_2500_nm": 35}, "ground_state": {"method": "r²SCAN", "program": "dft", "energy_above_hull_meV_per_atom": 1, "magnetic_order": "none"}, "notes_on_the_results": {"notes": ["The free electrons' plasma energy is 3.06 eV (3.1 along a, 3.7 along b and 2.2 along c). The plasmon is given for light polarised along b, where the crystal conducts best. With the transitions between bands, the lowest plasmon lies at 11.60 eV, where that polarisation's ε₁ rises through zero and ε₂, with the free electrons' part, is 0.82.", "For light polarised along b, the ε₂ of the transitions between bands is already over 1 at 0.3 eV, the lowest energy that is looked at, so no onset is given. A clear window, in which it stays under 1 just above the plasmon, is looked for only where the plasmon lies under 5 eV.", "At 633 nm, depending on the polarisation, it reflects 52% along a, 60% along b and 58% along c, a contrast of 7 points by the unrounded values.", "The absorption of a small sphere of it in water has no strong, clear peak between 0.5 and 5 eV, but rises to 98 μm² per μm³ by 5 eV. The sphere's plasmon needs ε₁ near −3.5 and a small ε₂.", "From 0.3 eV, the lowest energy that is looked at, to 1.83 eV, ε₁ is negative for one polarisation and positive for another, and that is the widest of several such stretches. But to count as hyperbolic it has to be larger in size than ε₂ in both, and no such range is 0.05 eV wide. Within that stretch it comes nearest at 1.16 eV, where ε is −8.1 + 26i along a, −7.3 + 22i along b and 8.9 + 28i along c."]}, "run_times": {"this_property": ["r²SCAN single point with independent-particle optics (8 atoms, 400 k-points, 200-point k-mesh for the optics, 137 bands, k·p interpolation between the k-points): 2.2 min on 4 vCPUs (AMD EPYC)."]}}